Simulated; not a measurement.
{"material": "amorphous Si₄₅As₂₅Se₃₀", "nominal_atomic_percent": {"As": 25.0, "Se": 30.0, "Si": 45.0}, "how_its_cells_were_made": "A learned potential (a NEP) cooled 6 melts of about 100 atoms (starting temperature 1200 K) at 0.7 K/ps, under 0.3 GPa, and another, PET-MAD, annealed them. VASP, in r²SCAN+rVV10 without spin, then relaxed each glass's atoms and volume at 0 K. The melts were cooled under a load, which was chosen to bring six trial glasses near their measured densities. So fast a quench leaves more disorder than a real glass has, and the composition may really crystallise or unmix.", "cell": "Number 5 of 6. One cell's values scatter about the glass's.", "atoms_in_the_cell": {"As": 24, "Se": 29, "Si": 44}, "structure": {"method": "A learned potential's quench, last relaxed in r²SCAN+rVV10 by our DFT code.", "cubic_cell_side_angstrom": 13.536, "positions_angstrom": {"As": [[0.54, 7.96, 5.51], [2.15, 7.6, 2.92], [12.74, 9.16, 13.09], [10.49, 6.04, 4.31], [7.88, 12.24, 10.7], [5.99, 1.4, 11.62], [10.7, 9.57, 9.99], [8.61, 13.37, 2.72], [12.3, 7.99, 7.23], [10.82, 4.3, 7.54], [4.9, 9.42, 0.95], [8.24, 3.52, 0.71], [10.97, 12.09, 5.51], [3.97, 9.11, 6.41], [13.33, 4.63, 7.49], [0.99, 4.28, 0.52], [2.36, 3.97, 11.35], [3.96, 10.71, 4.51], [11.48, 2.24, 2.54], [4.6, 0.15, 2.86], [6.51, 13.24, 1.38], [4.63, 2.56, 2.23], [2.48, 1.09, 13.17], [10.02, 9.74, 2.61]], "Se": [[10.12, 6.99, 0.43], [9.57, 0.59, 8.27], [7.74, 8.98, 12.55], [3.51, 1.37, 6.19], [2.55, 6.92, 8.86], [2.8, 10.92, 11.6], [7.94, 3.3, 4.41], [13.0, 12.5, 12.0], [7.32, 7.09, 2.9], [6.51, 0.35, 6.07], [10.11, 5.14, 11.32], [6.03, 5.32, 11.66], [2.41, 4.54, 4.92], [4.37, 12.12, 8.59], [4.32, 5.58, 1.22], [2.36, 7.64, 12.61], [6.93, 9.23, 8.77], [5.42, 7.28, 5.82], [9.12, 8.7, 5.94], [1.15, 1.29, 3.21], [13.05, 6.51, 10.58], [9.85, 0.65, 12.86], [1.09, 12.05, 6.06], [1.7, 0.28, 9.3], [12.47, 1.89, 10.17], [7.43, 3.75, 8.81], [3.76, 3.55, 9.32], [13.19, 11.69, 2.66], [0.79, 10.0, 9.48]], "Si": [[8.78, 10.67, 9.07], [12.56, 5.75, 3.26], [2.66, 13.12, 7.38], [11.39, 10.84, 11.96], [11.23, 2.7, 5.82], [12.31, 9.68, 1.87], [13.26, 0.8, 8.3], [10.19, 3.69, 4.0], [1.66, 11.37, 1.52], [2.27, 2.46, 1.59], [6.28, 10.52, 4.09], [9.0, 3.33, 10.45], [0.9, 10.89, 12.9], [6.25, 10.52, 11.45], [7.06, 11.68, 5.93], [2.2, 6.34, 0.94], [6.55, 10.9, 1.83], [12.6, 12.24, 7.26], [8.2, 1.04, 4.73], [12.34, 10.17, 8.38], [3.36, 12.89, 0.96], [13.37, 7.96, 3.17], [10.08, 0.69, 6.04], [9.56, 7.4, 2.59], [13.4, 2.43, 6.55], [3.09, 9.75, 2.46], [10.6, 2.48, 9.07], [7.09, 8.43, 4.77], [12.24, 4.24, 1.43], [0.31, 5.52, 5.27], [5.77, 3.48, 10.34], [8.09, 2.19, 12.29], [4.27, 4.45, 12.77], [8.52, 10.32, 0.72], [1.76, 6.22, 10.9], [9.13, 10.94, 6.68], [4.58, 2.23, 13.38], [10.24, 4.75, 0.05], [9.29, 11.8, 12.56], [5.62, 10.56, 7.42], [4.55, 11.33, 13.08], [1.72, 2.36, 5.17], [0.44, 7.82, 8.95], [9.49, 1.63, 1.47]]}}, "density": {"method": "The volume that VASP's r²SCAN+rVV10 gave after the learned potential's quench.", "known_error": "It was about 4% under the measured density in 32 chalcogenide glasses and films.", "g_per_cm3": 3.56}, "thermal_conductivity": {"method": "Calculated by the harmonic theory of Allen and Feldman, in r²SCAN+rVV10 without spin, by our plane-wave PAW DFT code. That relaxed the cell's atoms again at its volume, to 0.003 eV/Å, and found its force constants by perturbation theory, at 300 eV and Γ. They were interpolated to 4×4×4 wavevectors, with the long-ranged forces of the Born charges. A mode's diffusivity sums its couplings to the others by the heat flux, and we gave that sum's delta function a Gaussian's standard deviation of 0.66 meV, which is four spacings of the lower half of the modes. The modes have Bose–Einstein statistics, and the structure is frozen at every temperature. Anharmonicity, the long free paths of sound waves, any electrons' heat and a film's interfaces are left out.", "known_error": "It usually reads low, and it failed its check on changes. For about 35 chalcogenide glasses and films at room temperature, it gave a median of about 0.75 of the measured value, and 0.6 to 1.15 for eight in ten. Most bulk selenides read about 0.7, as did Ge₂Sb₂Te₅, the best-measured film, while one laboratory's films and two Te-rich glasses mostly read high. It followed the changes among bulk Ge–Ga–Se glasses, but among like tellurides it did worse than assuming none. Other temperatures are unchecked, and many such glasses soften or crystallise below 600 K.", "at_300_k_w_per_m_k": 0.229, "along_x_y_and_z_at_300_k_w_per_m_k": [0.257, 0.214, 0.217], "by_temperature_w_per_m_k": {"100 K": 0.184, "150 K": 0.207, "200 K": 0.218, "250 K": 0.225, "300 K": 0.229, "400 K": 0.234, "500 K": 0.236, "600 K": 0.237}}, "dielectric_response": {"method": "Perturbation theory in r²SCAN+rVV10 by our DFT code, on one shifted k-point, with the ions' part from the harmonic modes at Γ. One soft mode can dominate that part in a cell.", "known_error": "These weren't checked against measurements, and defect levels in a quenched cell's gap can inflate them. In 99 chalcogenide cells the electronic constant was a median 6% above that of a method in VASP, and the static one 9%. In this cell, the program warned that the k-points may be too few for this response.", "electronic_dielectric_constant": 8.64, "static_dielectric_constant": 10.5, "mean_born_charges_e": {"As": -0.66, "Se": -1.45, "Si": 1.32}}, "run_times": ["r²SCAN+rVV10 relaxation, perturbation theory with a field and Allen–Feldman sums in our DFT code (97 atoms): 652 s on 16 vCPUs (AMD EPYC)."]}